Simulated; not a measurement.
{"formula": "RaAuO2", "space_group": "C2/m", "property": "Mössbauer parameters", "of": {"nucleus": "197Au"}, "method": {"name": "r²SCAN", "program": "dft", "known_error": "Those of linear gold(I) were 11 to 38% too small, and those of square-planar gold(III) up to 1.9 mm/s off, most of all where the measured one is near zero."}, "notes": ["Spin–orbit coupling is left out, which can move the gradients at and beside Au. In our tests it moved some heavy elements' by next to nothing, and Bi's in Bi₂Se₃ by over half.", "The line was fitted to shifts from −1.47 to +2.45 mm/s, so one outside that range may be further off.", "The remaining notes are on the crystal's structure and ground state.", "Nearly all the compounds of Ra from which the hull is built are copies of like elements' compounds, so a missing competing phase is likelier than usual.", "In our tests on compounds of Rh, Ir, Pd, Pt or Au with oxygen or a halogen, the gap in r²SCAN was typically 30 to 50% narrower than HSE06's, which may itself be too wide."], "values": {"sites": {"Au1": {"isomer_shift_mm_per_s": null, "quadrupole_splitting_mm_per_s": -3.0, "Vzz_1e21_V_per_m2": -26.4, "asymmetry": 0.66, "Vzz_axis": "along b (towards a neighbouring O)"}, "Au2": {"isomer_shift_mm_per_s": null, "quadrupole_splitting_mm_per_s": -4.53, "Vzz_1e21_V_per_m2": -41.0, "asymmetry": 0.51, "Vzz_axis": "towards a neighbouring O"}}}, "structure": {"cell": {"a": 7.457, "b": 10.336, "c": 3.995, "beta": 90.29}, "sites": [["Ra", "4e", 0.25, 0.25, 0], ["Au", "2c", 0, 0, 0.5], ["Au", "2d", 0, 0.5, 0.5], ["O", "4h", 0, 0.195, 0.5], ["O", "4i", 0.2523, 0, 0.706]], "relaxed_in": "r²SCAN", "starting_structure": "a guess, made by putting other elements into another crystal's structure, with its cell estimated from like compounds, by learned potentials and a fit to DFT's volumes"}, "ground_state": {"method": "r²SCAN", "program": "dft", "energy_above_hull_meV_per_atom": 35, "magnetic_order": "none"}, "notes_on_the_results": {"notes": ["The parameters are for atoms at rest. Velocities are for the γ ray of 77.3 keV. The splitting has the sign of eQVzz, for the ground level's tabulated quadrupole moment Q of +547 mb (Stone, IAEA, INDC(NDS)-0833, 2021). A site's number counts its element's sites in the structure's order.", "At Au1 the isomer shift comes out as +1.45 mm/s.", "At Au2 the isomer shift comes out as +3.15 mm/s.", "By Löwdin's projections in the DFT code, Au1's d orbitals hold 9.04 electrons, and dxy + dx²−y² − (dxz + dyz)/2 − dz² is +0.29, with z along the axis of Vzz; Au2's d orbitals hold 9.47 electrons, and dxy + dx²−y² − (dxz + dyz)/2 − dz² is +0.40, with z along the axis of Vzz. These counts move charge from anions to cations, so they compare only between sites with like neighbours, and to about 0.03 electron. A positive imbalance makes Vzz more positive, but uneven p orbitals, which aren't counted, often outweigh it.", "The isomer shift is against a source in Pt, from the density at the nucleus by a straight line that is fitted to the measured shifts of 12 sites. It misses those by nearly a fifth of their range, so the shift isn't given as a value."]}, "run_times": {"this_property": ["r²SCAN single point with electric field gradients (8 atoms, 250 k-points): 35 s on 4 vCPUs (Intel Xeon).", "r²SCAN single point (8 atoms, 250 k-points): 45 s on 4 vCPUs (Intel Xeon).", "Together these used 5.3 vCPU-minutes."]}}